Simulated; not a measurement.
{"formula": "C13H14N4OS", "space_group": "P2_1", "property": "refractive index and optical absorption", "method": {"name": "r²SCAN+rVV10 by independent particles, moved to HSE06's gap, without excitons, local fields, phonons or spin–orbit coupling", "program": "dft", "known_error": "In our tests on three crystals of molecules or rare-gas atoms the refractive index was 6 to 9% too high, partly because their relaxed cells are denser than the measured ones."}, "notes": ["Local fields, which are strong in a molecule or a molecular ion, would lower the index most along its bonds, and can halve the birefringence, though they hardly changed a carbonate's.", "The onsets rest on HSE06's gap, which is too narrow in such crystals, and leave out excitons, which lower a real edge and so take back much of that error, or reverse it. In our two tests, that gap lay 0.3 and 0.4 eV above the measured edge of absorption.", "Coordinates of k are in the reciprocal axes of the conventional cell.", "The remaining notes are on the crystal's structure and ground state.", "In a crystal of molecules, the gap in r²SCAN+rVV10 was typically 35 to 45% narrower than by G₀W₀ in our tests."], "values": {"refractive_index_at_long_wavelengths": 1.8, "electronic_permittivity": 3.23, "refractive_index_at_589_nm": 1.85, "refractive_index_at_589_nm_by_polarisation": {"along b": 1.67, "at 15° from a": 1.88, "at 27° from c": 1.98}, "birefringence_at_long_wavelengths": 0.268, "birefringence_at_589_nm": 0.311, "abbe_number": 20, "onset_of_direct_absorption_at_1_per_μm_eV": 3.85, "onset_above_band_gap_eV": 0.04, "onset_of_direct_absorption_at_10_per_μm_eV": 3.87, "direct_absorption_at_589_nm_per_μm": 0, "efficiency_of_an_ideal_solar_cell_0.5_μm_thick_by_direct_absorption_percent": 0.2}, "structure": {"cell": {"a": 6.167, "b": 7.481, "c": 13.573, "beta": 101.7}, "sites": [["C", "2a", 0.012, 0, 0.4617], ["C", "2a", 0.0272, 0.9799, 0.2158], ["C", "2a", 0.0351, 0.8615, 0.3821], ["C", "2a", 0.1417, 0.0342, 0.1358], ["C", "2a", 0.2189, 0.1658, 0.9796], ["C", "2a", 0.3278, 0.892, 0.7523], ["C", "2a", 0.3378, 0.0207, 0.6014], ["C", "2a", 0.3444, 0.9842, 0.1175], ["C", "2a", 0.3447, 0.1463, 0.4339], ["C", "2a", 0.3477, 0.5287, 0.2771], ["C", "2a", 0.3676, 0.0111, 0.352], ["C", "2a", 0.3887, 0.06, 0.0285], ["C", "2a", 0.4526, 0.4387, 0.2106], ["H", "2a", 0.0648, 0.4429, 0.4801], ["H", "2a", 0.0887, 0.6119, 0.5744], ["H", "2a", 0.1265, 0.3153, 0.6572], ["H", "2a", 0.1336, 0.7479, 0.4169], ["H", "2a", 0.1743, 0.5674, 0.2556], ["H", "2a", 0.2119, 0.2447, 0.9121], ["H", "2a", 0.2346, 0.8184, 0.7989], ["H", "2a", 0.2469, 0.26, 0.3987], ["H", "2a", 0.3677, 0.4032, 0.1355], ["H", "2a", 0.4387, 0.0767, 0.2946], ["H", "2a", 0.4581, 0.8966, 0.1659], ["H", "2a", 0.4759, 0.9009, 0.3843], ["H", "2a", 0.4589, 0.5387, 0.9974], ["H", "2a", 0.5071, 0.193, 0.472], ["O", "2a", 0.1773, 0.4651, 0.803], ["N", "2a", 0.1499, 0.9381, 0.308], ["N", "2a", 0.2209, 0.9304, 0.6594], ["N", "2a", 0.2302, 0.0687, 0.5072], ["N", "2a", 0.4485, 0.5705, 0.3704], ["S", "2a", 0.0033, 0.1712, 0.0411]], "relaxed_in": "r²SCAN+rVV10", "starting_structure": "a measured one from the Crystallography Open Database"}, "ground_state": {"method": "r²SCAN+rVV10", "program": "dft", "energy_above_hull_meV_per_atom": 216, "magnetic_order": "none"}, "notes_on_the_results": {"notes": ["Every transition is moved up by 0.81 eV, which makes the least direct gap 3.85 eV, as in HSE06. The band gap in HSE06 is 3.81 eV, and without phonons nothing is absorbed between the two.", "The transition across r²SCAN+rVV10's least direct gap, at a point near k = (0.01, 0.29, 0.1), is weak: its Kane energy 2|p|²/m is 0.28 eV, as a mean over polarisations. That is summed over the 2 transitions within about 0.03 eV of the lowest. The first transition at that point whose mean Kane energy is 1 eV or more lies 0.72 eV higher. But absorption is strong just above that gap, so the transition across the least direct gap doesn't describe the edge.", "Up to 11 eV, the mean ε₂, smoothed by 0.1 eV, has 5 peaks, of which the lowest in energy and the most prominent are 1.1 at 4.0 eV, 6.7 at 5.1 eV, 3.2 at 6.9 eV and 2.6 at 8.0 eV."]}, "run_times": {"this_property": ["HSE06 single point with band energies (66 atoms, 16 k-points, bands at 6 k-points): 66 s on 32 vCPUs (Intel Xeon).", "r²SCAN+rVV10 single point with independent-particle optics (66 atoms, 30 k-points, 251 bands, k·p interpolation between the k-points): 33 s on 16 vCPUs (AMD EPYC).", "r²SCAN+rVV10 single point with independent-particle optics (66 atoms, 30 k-points, 1 k-point for the optics, 91 empty bands): 28 s on 16 vCPUs (AMD EPYC).", "Together these used 51 vCPU-minutes."]}}